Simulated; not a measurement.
{"formula": "Ti4GeSe8", "space_group": "R-3m", "property": "magnetic ordering temperature, exchange couplings and magnons", "method": {"name": "r²SCAN linear response, with a classical Monte Carlo", "program": "The DFT code and UppASD 6.0.2"}, "notes": ["The spins are turned slightly, with all the electrons free to relax, and the energy is mapped on E = −Σ J e·e over pairs of unit vectors, so a positive J favours parallel spins.", "The Curie–Weiss temperature is much rougher than an ordering temperature, and can have the wrong sign where couplings compete.", "A coupling's neighbours are the number of such pairs that an atom of its first site has, on average.", "An element's sites are numbered as they come in the structure.", "The remaining notes are on the crystal's structure and ground state.", "Without a U, r²SCAN can turn an insulating sulfide or selenide with moments into a metal, as r²SCAN did GaV₄S₈ in our tests, though most such metals had no gap in HSE06 either.", "r²SCAN can give a metal moments that are too large, or that the real one lacks, and can choose the wrong order."], "caution": "Some of these results are doubtful; see the notes after them.", "structure": {"cell": {"a": 7.207, "c": 19.749}, "sites": [["Ti", "3a", 0, 0, 0], ["Ti", "9e", 0.5, 0, 0], ["Ge", "3b", 0, 0, 0.5], ["Se", "6c", 0, 0, 0.2576], ["Se", "18h", 0.1663, 0.8337, 0.078]], "relaxed_in": "r²SCAN", "starting_structure": "a calculated one from the Alexandria database"}, "values": {"curie_temperature_K": 101, "mean_field_temperature_K": 233, "curie_weiss_temperature_K": 231, "model_keeps_the_order": true, "magnon_bandwidth_meV": 399, "mean_spins_with_what_they_induce_μB": {"Ti1": 0.78, "Ti2": 0.37}, "chief_couplings": [{"pair": "Ti1–Ti2", "distance_Å": 3.6, "neighbours": 6, "J_meV": 14.8}, {"pair": "Ti1–Ti2", "distance_Å": 6.24, "neighbours": 6, "J_meV": -0.9}, {"pair": "Ti1–Ti2", "distance_Å": 8.58, "neighbours": 12, "J_meV": 0.19}, {"pair": "Ti1–Ti2", "distance_Å": 10.81, "neighbours": 6, "J_meV": -1.0}, {"pair": "Ti2–Ti2", "distance_Å": 3.6, "neighbours": 4, "J_meV": 5.7}, {"pair": "Ti2–Ti2", "distance_Å": 6.24, "neighbours": 4, "J_meV": -2.0}, {"pair": "Ti2–Ti2", "distance_Å": 7.21, "neighbours": 4, "J_meV": 0.8}, {"pair": "Ti2–Ti2", "distance_Å": 7.21, "neighbours": 2, "J_meV": -0.4}, {"pair": "Ti1–Ti1", "distance_Å": 7.21, "neighbours": 6, "J_meV": 3.7}]}, "ground_state": {"method": "r²SCAN", "program": "dft", "energy_above_hull_meV_per_atom": 73, "magnetic_order": "ferromagnetic", "kind_of_order_is_decided_in_this_method": false}, "notes_on_the_results": {"notes": ["In this calculation it is a metal.", "All of one atom's couplings add up to: Ti1 +89.9, Ti2 +43.0 meV. The model fades them out between 12 and 24 Å, and each sum is of the faded ones, though the chief couplings are given whole.", "In the model this order is stable against every small turn, so no spiral, canting or other order lies lower.", "Moments this small change their size as they turn, which the model leaves out, so the temperatures may be wrong by a factor of two or more. Couplings that oppose this order cancel 32% of those that favour it. The Monte Carlo's figure is sensitive to errors in that share.", "The magnons are from linear spin-wave theory without anisotropy, and the stiffness D of ħω = Dq² is 93 meV Å², the geometric mean of three principal values that run from 62 to 210. That is an exchange stiffness A of 0.24 pJ/m. But the long waves depend too much on distant couplings for that to be given as a value. The higher magnons would be broadened by the electrons' spin flips. The model holds these small moments at a fixed size, so its magnons may be far off.", "The response is on a k-mesh of 343 points, with a smearing of 0.1 eV.", "A metal's distant couplings converge slowly. In our test on 142 metals of up to 16 atoms, by the force theorem, a k-mesh 1.5 times as fine, with the couplings faded out by 36 Å, changed the mean-field temperature by a median 1%. It changed those stiffnesses and magnon speeds that we would give as values by a median 3%, and one in ten by over 14%, and it reversed the order's stability against small turns in 9 of the metals.", "The remaining notes are on the crystal's structure and ground state.", "The magnetic order is undecided, since the lowest states are too close to rank with confidence."]}, "run_times": {"this_property": ["r²SCAN single point (13 atoms, 4×4×4 k-mesh, spin-polarised, light settings): 13 s on 4 vCPUs (AMD EPYC).", "r²SCAN single point with exchange couplings (13 atoms, 7×7×7 k-mesh, spin-polarised): 7.3 min on 16 vCPUs (Intel Xeon).", "UppASD, classical Heisenberg Monte Carlo temperature scan with the model's ground state and spin waves (4 spins and 1,576 couplings per cell, supercells of some thousands of spins): 6.9 min on 2 vCPUs (AMD EPYC).", "Together these used 2.2 vCPU-hours."]}}